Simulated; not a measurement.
{"formula": "CaIn2O4", "space_group": "Fd-3m", "property": "surface energy and band edges", "of": {"face": "(2 1 0)", "terminations": ["half a plane of In2O2, with Ca at 0.55 Å, O at 0.89 Å and In2O2 at 1.07 Å beneath it as cut", "O, with half a plane of In2O2 at 0.14 Å and O at 0.35 Å beneath it as cut"]}, "method": {"name": "r²SCAN on a slab", "program": "dft"}, "notes": ["The cut isn't flat, but goes round some atoms.", "The cut breaks 13.5 In–O (2.20 Å) and 3.1 Ca–O (2.23 Å) bonds per nm², for the two new faces together.", "The slab's two sides differ, so its energy and stress are their means, and any pair of numbers is in the order of the terminations.", "The slab is bare and stoichiometric. A learned potential (PET-OMat) chose its cut.", "The remaining notes are on the crystal's structure and ground state.", "The gap in r²SCAN is typically 20 to 30% too narrow, by our tests."], "caution": "Some of these results are doubtful; see the notes after them.", "structure": {"origin_choice": 2, "cell": {"a": 9.28}, "sites": [["Ca", "8a", 0.125, 0.125, 0.125], ["In", "16d", 0.5, 0.5, 0.5], ["O", "32e", 0.264, 0.264, 0.264]], "relaxed_in": "r²SCAN", "starting_structure": "a calculated one from the Materials Project", "slab": {"atoms": 112, "thickness_A": 16.6, "surface_cell": {"a": 9.28, "b": 11.37, "gamma": 114.1}}}, "values": {"mean_surface_energy_J_per_m2": null, "ionisation_energy_eV": null, "electron_affinity_eV": null}, "ground_state": {"method": "r²SCAN", "program": "dft", "energy_above_hull_meV_per_atom": 16, "magnetic_order": "none"}, "notes_on_the_results": {"notes": ["As cut, the slab has an electric field inside, from a polar cut or from charge that passes between its sides, and it wasn't relaxed. Another termination of this face needn't have one. Such a field tilts a slab's levels, and makes its energy depend on its thickness. So its figures are unreliable, and none is given as a value.", "The remaining notes are on the crystal's structure and ground state.", "The crystal lies 16 meV per atom above another structure of this formula, one built by analogy with a form of SrIn₂O₄, in space group Pnma."], "on_the_method": {"known_error": "None applies, since it gives no value."}}, "run_times": {"this_property": ["The learned potential PET-OMat, first guess at the structure, which DFT may not use (14 atoms): 10 s on 4 vCPUs (Intel Xeon).", "The learned potential PET-OMat, screening and relaxations of candidate slabs, 4 runs (at most 128 atoms): from 76 s (1 face) to 11 min (7 faces) on 16 vCPUs (AMD EPYC), summing to 22 min.", "r²SCAN single point, 18 runs: from 16 s (84 atoms, 2 k-points, cell with vacuum) to 6.4 min (112 atoms, 30 k-points, cell with vacuum) on 16 vCPUs (AMD EPYC), summing to 37 min.", "r²SCAN single point, 5 runs (14 atoms): from 10 s (72 k-points) to 2.5 min (1,080 k-points) on 4 vCPUs (AMD EPYC), summing to 5.5 min.", "r²SCAN single point, 2 runs (28 atoms): 12 s (54 k-points) and 13 s (48 k-points) on 4 vCPUs.", "r²SCAN single point (84 atoms, 8 k-points, cell with vacuum): 4 s on one H100 GPU.", "r²SCAN single point, 3 runs: from 55 s (112 atoms, 9 k-points, cell with vacuum) to 59 s (28 atoms, 117 k-points) on 16 vCPUs, summing to 2.8 min.", "r²SCAN relaxation in a fixed cell, 2 runs (cell with vacuum): 61 s (84 atoms, 6 k-points, 4 steps) and 2.1 min (112 atoms, 4 k-points, 6 steps) on 16 vCPUs.", "r²SCAN relaxation in a fixed cell (84 atoms, 4 k-points, cell with vacuum, 5 steps): 98 s on 4 vCPUs (AMD EPYC 9R45).", "r²SCAN relaxation in a fixed cell, 3 runs (cell with vacuum): from 84 s (140 atoms, 4 k-points, 5 steps) to 2.7 min (168 atoms, 4 k-points, 6 steps) on 16 vCPUs (AMD EPYC), summing to 6.1 min.", "r²SCAN single point with band energies, 3 runs (cell with vacuum): from 3.9 min (140 atoms, 9 k-points, bands at 12 k-points) to 5.9 min (168 atoms, 9 k-points, bands at 14 k-points) on 16 vCPUs (AMD EPYC), summing to 15 min.", "r²SCAN single point with band energies (14 atoms, 4×4×4 k-mesh, bands at 1 k-point): 8 s on 4 vCPUs (AMD EPYC).", "HSE06 single point with band energies (14 atoms, 4×4×4 k-mesh, bands at 1 k-point): 23 s on 16 vCPUs (Intel Xeon).", "HSE06 single point, 3 runs (cell with vacuum): from 82 s (84 atoms, 2 k-points) to 6.6 min (112 atoms, 4 k-points) on 16 vCPUs (AMD EPYC), summing to 10 min.", "Together these used 26 vCPU-hours and 4 s of an H100.", "These runs were for 8 cuts of its faces together."]}}